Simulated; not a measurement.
{"formula": "Cs3Ge2I7", "space_group": "I4/mmm", "property": "lattice thermal conductivity", "of": {"temperature_K": 300}, "method": {"name": "harmonic phonons by finite displacements in r²SCAN+rVV10", "program": "Our DFT code for the forces and phonopy 4.13 for the interpolation, with our own scripts for the force constants and sums", "known_error": "In our tests of r²SCAN, 11 of 136 crystals with a measured structure had an imaginary mode, and in 7 crystals whose lowest mode was at 20i to 73i cm⁻¹, VASP's lay within 9 cm⁻¹ of it."}, "notes": ["The values leave out spin–orbit coupling.", "The remaining notes are on the crystal's structure and ground state.", "With spin–orbit coupling a gap in r²SCAN+rVV10 is usually too narrow, so it needn't be nearer the real one than the gap without."], "caution": "Some of these results are doubtful; see the notes after them.", "values": {"conductivity_W_per_m_K": null}, "structure": {"cell": {"a": 5.864, "c": 30.58}, "sites": [["Cs", "2a", 0, 0, 0], ["Cs", "4e", 0, 0, 0.18], ["Ge", "4e", 0, 0, 0.4008], ["I", "2b", 0, 0, 0.5], ["I", "4e", 0, 0, 0.3045], ["I", "8g", 0, 0.5, 0.0949]], "relaxed_in": "r²SCAN+rVV10", "starting_structure": "a calculated one from the Alexandria database"}, "ground_state": {"method": "r²SCAN+rVV10", "program": "our DFT code", "energy_above_hull_meV_per_atom": 9, "magnetic_order": "none"}, "notes_on_the_results": {"notes": ["No conductivity was calculated, since the Boltzmann equation needs every phonon to be real.", "There are imaginary modes at 3 of the 4 wavevectors that were calculated. The lowest calculated mode is 62i cm⁻¹ at Γ. It has 72% of its kinetic energy on Ge and 28% on I, and moves the atoms mostly perpendicular to c. Ge moves furthest. So the crystal would distort at 0 K, unless zero-point motion prevents it. Heat can make such a structure stable, which harmonic phonons can't show.", "The remaining notes are on the crystal's structure and ground state.", "At its size, the gap in r²SCAN+rVV10 is typically 20 to 40% too narrow, by our tests, and can be under half the real one."]}, "run_times": {"this_property": ["Our DFT code, r²SCAN+rVV10 single point, 38 runs: from 24 s (12 atoms, 200 k-points) to 3.7 min (24 atoms, 100 k-points) on 16 vCPUs, summing to 67 min.", "Our DFT code, r²SCAN DFPT permittivity and Born charges with their ground state (12 atoms, 49 k-points, 121-point k-mesh for the density and further k-points of its own for the field's response): 2.2 min on 16 vCPUs (Intel Xeon).", "phonopy, phonon spectrum and thermal properties from given force constants (12 atoms): 2 s on 4 vCPUs (AMD EPYC).", "phonopy, phonon density of states from given force constants (12 atoms): 2 s on 4 vCPUs (AMD EPYC).", "Together these used 19 vCPU-hours."]}}